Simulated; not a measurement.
{"formula": "NaTlSr2Br6", "space_group": "R3", "property": "refractive index and optical absorption", "method": {"name": "r²SCAN+rVV10 by independent particles, moved to HSE06's gap, without excitons, local fields, phonons or spin–orbit coupling", "program": "dft", "known_error": "In our tests on 54 crystals with direct gaps over 1.2 eV, it missed the refractive index measured below the gap by 3% on average, while Abbe numbers were about a quarter too high, and absorption near the edge was often only half the measured."}, "notes": ["If p, d or f levels of Tl form a band edge, spin–orbit coupling mixes them, which can brighten a weak or forbidden transition, though not one that parity forbids, and can shrink the spread between polarisations.", "The onsets share the error of HSE06's gap. In our tests on ten halides of Tl or Pb, HSE06 without spin–orbit coupling missed the measured gap by 0.3 eV on average, either way.", "In our tests on five halides of Tl or Pb, HSE06's gap with the coupling was 0.4 to 1.0 eV narrower than the measured one.", "Coordinates of k are in the reciprocal axes of the conventional cell.", "The remaining notes are on the crystal's structure and ground state.", "Without spin–orbit coupling, the gap in r²SCAN+rVV10 of a halide of Tl or Pb is typically about 10% too narrow.", "With spin–orbit coupling a gap in r²SCAN+rVV10 is usually too narrow, so it needn't be nearer the real one than the gap without."], "caution": "Some of these results are doubtful; see the notes after them.", "values": {"refractive_index_at_long_wavelengths": 1.78, "electronic_permittivity": 3.17, "refractive_index_at_589_nm": 1.82, "refractive_index_at_589_nm_by_polarisation": {"across c": 1.83, "along c": 1.81}, "birefringence_at_long_wavelengths": 0.021, "birefringence_at_589_nm": 0.023, "abbe_number": 27, "onset_of_direct_absorption_at_1_per_μm_eV": 4.91, "onset_above_band_gap_eV": 0.03, "onset_of_direct_absorption_at_10_per_μm_eV": 5.35, "direct_absorption_at_589_nm_per_μm": 0, "efficiency_of_an_ideal_solar_cell_0.5_μm_thick_by_direct_absorption_percent": 0.0}, "structure": {"cell": {"a": 7.783, "c": 20.471}, "sites": [["Na", "3a", 0, 0, 0], ["Tl", "3a", 0, 0, 0.4863], ["Sr", "3a", 0, 0, 0.2001], ["Sr", "3a", 0, 0, 0.691], ["Br", "9b", 0.0164, 0.3529, 0.2681], ["Br", "9b", 0.0657, 0.7061, 0.7657]], "relaxed_in": "r²SCAN+rVV10", "starting_structure": "a calculated one from the Alexandria database"}, "ground_state": {"method": "r²SCAN+rVV10", "program": "dft", "energy_above_hull_meV_per_atom": 68, "magnetic_order": "none"}, "notes_on_the_results": {"notes": ["Every transition is moved up by 0.54 eV, which makes the least direct gap 4.88 eV, as in HSE06. That is also its band gap.", "The transition across r²SCAN+rVV10's least direct gap, at the zone-boundary point k = (0, 0, 1.5), is weak: its Kane energy 2|p|²/m is 0.90 eV, as a mean over polarisations (0.00 across c and 2.7 along c). The first transition at that point whose mean Kane energy is 1 eV or more lies 0.86 eV higher.", "Some polarisation reaches 1 per μm at 4.88 eV, and at 5.23 eV all of them do, a spread of 0.35 eV. By axis, it is first reached at 5.23 eV across c and 4.88 eV along c.", "Up to 12 eV, the mean ε₂, smoothed by 0.1 eV, has peaks of 4.4 at 6.8 eV, 4.6 at 7.8 eV and 3.5 at 9.5 eV.", "Spin–orbit coupling, which is left out, narrows the least direct gap by 0.25 eV, and may move the onsets by as much."]}, "run_times": {"this_property": ["HSE06 single point with band energies (10 atoms, 16 k-points, bands at 2 k-points): 23 s on 16 vCPUs (Intel Xeon).", "r²SCAN+rVV10 single point with independent-particle optics (10 atoms, 4×4×4 k-mesh, 113 bands, k·p interpolation between the k-points): 90 s on 4 vCPUs (Intel Xeon).", "r²SCAN+rVV10 single point with independent-particle optics (10 atoms, 4×4×4 k-mesh, 1 k-point for the optics, 39 empty bands): 90 s on 4 vCPUs (Intel Xeon).", "Together these used 18 vCPU-minutes."]}}